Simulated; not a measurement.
{"formula": "NaPO2F2", "space_group": "P-1", "property": "spin–orbit splittings at the band edges", "method": {"name": "r²SCAN with spin–orbit coupling", "program": "dft", "known_error": "In our tests on 11 semiconductors with no atom heavier than tellurium, r²SCAN's split-off energies were typically 5% under the measured ones (in Carrier and Wei, arXiv:cond-mat/0403409), while its gaps are usually too narrow, and its spin splittings have had only one test against measurement (Sakano et al., arXiv:1205.3005)."}, "notes": ["The bands, and so the gap, were made self-consistent with spin–orbit coupling, with no atom moved.", "The crystal has an inversion, which with time reversal keeps every level twofold, so no band's spins are split.", "The remaining notes are on the crystal's structure and ground state.", "The gap in r²SCAN is typically 20 to 30% too narrow, by our tests."], "structure": {"cell": {"a": 6.683, "b": 6.873, "c": 8.262, "alpha": 112.14, "beta": 96.3, "gamma": 96.64}, "sites": [["Na", "2i", 0.0694, 0.4032, 0.3013], ["Na", "2i", 0.3181, 0.8931, 0.5951], ["P", "2i", 0.0879, 0.876, 0.2088], ["P", "2i", 0.3806, 0.435, 0.6783], ["O", "2i", 0.0316, 0.9483, 0.7454], ["O", "2i", 0.1119, 0.7475, 0.3158], ["O", "2i", 0.2469, 0.5478, 0.6017], ["O", "2i", 0.4129, 0.2174, 0.5738], ["F", "2i", 0.0067, 0.7201, 1.0106], ["F", "2i", 0.3187, 0.4472, 0.8575], ["F", "2i", 0.3042, 0.9598, 0.1802], ["F", "2i", 0.4066, 0.4135, 0.2427]], "relaxed_in": "r²SCAN", "starting_structure": "a calculated one from the Open Quantum Materials Database"}, "values": {"r²SCAN_gap_without_the_coupling_eV": 6.1, "r²SCAN_gap_with_the_coupling_eV": 6.1, "valence_top_at": "Γ", "conduction_bottom_at": "Γ", "valence_spin_splitting_meV": 0, "valence_spin_splitting_coefficient_α_eV_Å": 0, "conduction_spin_splitting_meV": 0, "conduction_spin_splitting_coefficient_α_eV_Å": 0}, "ground_state": {"method": "r²SCAN", "program": "dft", "energy_above_hull_meV_per_atom": 0, "magnetic_order": "none"}, "notes_on_the_results": {"notes": ["Without the coupling, neither edge is a threefold level that lies clear of the other bands, so no split-off energy is given."]}, "run_times": {"this_property": ["r²SCAN+SOC single point with band energies (24 atoms, 36 k-points, with a search for the band edges over many further k-points): 17 s on 16 vCPUs (AMD EPYC)."]}}